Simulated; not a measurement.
{"material": "amorphous SiO₂/largely crystalline HfO₂ with an oxide layer of 75% Ge and 25% Be", "family": "dipole layers between amorphous silica and largely crystalline hafnia", "design": {"dopant": "Ge", "codopant": "Be", "share": 25}, "added_cations_1e14_per_cm2": {"Be": 1.81, "Ge": 5.44}, "method": "Learned potentials made this structure. NEP89 quenched the two films, and PET-MAD relaxed them, and then, with every mass set to 25 u, melted the middle of the stack at 5000 K, held it at 3200 K for 4.5 ps, cooled it to 1400 K in 9 ps and then to 100 K, and relaxed it. r²SCAN at 500 eV (PAW, Γ point, dipole correction) then relaxed it for up to 12 steps, towards 0.12 eV/Å. Atoms tagged 0 stayed where the potentials put them, and those tagged 2 moved as one body. The undoped stacks' and crystalline oxides' values were calculated beforehand in the DFT code, with the same PAW files. A threshold shift is the vacuum step of a blank, which is the same stack with a layer of HfO₂, less this stack's.", "check_against_measurements": "This method missed its check: for six elements, differences between mean shifts were 0.32 V off, where 0.25 was allowed and predicting no change gives 0.44. That supports a large change's direction, and not its size. The other quantities are unchecked. No measured shift was compared for Be. No measured shift was compared for Ge.", "limits": "There is no silicon channel, gate metal or fixed charge, and the layer was put at the interface by hand. The potentials have no explicit long-range electrostatics. PET-MAD's energies favour large dipoles more than r²SCAN's do, so it probably exaggerates differences between layers. The slab's free faces can set its gap. The melt's height is fixed by an assumed volume for each oxide, which the added thickness mostly repeats.", "note": "This is one small glass. Its step scatters from glass to glass by 0.6 to 1.2 V, depending on the layer, so only the mean of many is a prediction. A state's shares are as the DFT code divides it among the atoms, and another division would give other shares.", "zero_of_the_shifts": "The blank only adds HfO₂ to HfO₂, which should shift nothing, yet its vacuum step lies 0.26 ± 0.05 V from that of the stack with no layer, for an unknown cause. So the zero of these shifts is unsure by about that much, and those from the blank were mostly more negative than the measured ones. This layer's mean shift is negative from the blank and positive from the stack with no layer, so the calculation doesn't show which way it moves a threshold.", "threshold_shift_of_all_cells_V": {"mean": -0.013, "standard_error": 0.083, "cells": 125, "mean_from_the_stack_with_no_layer": 0.26}, "r2SCAN": {"vacuum_step_hafnia_less_silica_eV": -2.299, "slab_gap_eV": 3.491, "highest_filled_state_shares": {"O": 0.96, "Si": 0.03, "Hf": 0.01, "Ge": 0.0, "Be": 0.0}, "lowest_empty_state_shares": {"O": 0.57, "Si": 0.01, "Hf": 0.18, "Ge": 0.24, "Be": 0.0}, "threshold_shift_V": 0.755, "largest_force_left_eV_per_angstrom": 0.1, "dopants": {"Be": {"effective_coordination_number": 2.83, "oxygen_bond_angstrom": 1.535, "share_of_its_oxygens_on_Si": 0.33, "share_of_its_oxygens_on_Hf": 0.67}, "Ge": {"effective_coordination_number": 3.96, "oxygen_bond_angstrom": 1.749, "share_of_its_oxygens_on_Si": 0.37, "share_of_its_oxygens_on_Hf": 0.37}}, "Si_O_Si_bridges": 41, "oxygens_on_one_Si": 14, "O_O_bonds": 0}, "structure_from_the_learned_potentials": {"cell_angstrom": [10.5, 10.5, 29.0], "elements": "O Si Si Si O O O Si O O O O O O O Si O O Si Si O O Si O O Si O O Si O Si O Si O Si O O O Si O O O O O Si Si O O O Si O O O O Si O O Si O O O O O Si O Si O Si Si Si O O O O O Hf O Hf O O Hf Hf Hf Hf Hf O O O Hf O O O O Hf O Hf O O O O O O O O O O O O O Hf O Hf Hf O Hf Hf O O O O Hf Hf O O O Hf O O Hf O Hf Hf Hf O O O Hf O O O O Hf O O O Ge O Ge O O O O O O Ge O Be Ge Ge Be O O O O O Ge", "tags": "1110101001101010110001001000111010000111111011110110101010000101001110101111211111112121212222212212122212221221222111112111222111222211221221211111111111111111111111", "positions_angstrom": [[10.137, 0.654, 11.754], [5.844, 9.66, 10.23], [0.801, 10.221, 11.18], [6.634, 8.382, 7.563], [1.078, 8.29, 15.539], [3.826, 2.789, 8.878], [6.776, 9.944, 11.475], [9.465, 2.589, 8.33], [0.504, 2.255, 7.867], [4.385, 7.351, 13.098], [0.464, 6.141, 10.704], [0.215, 10.23, 7.824], [4.781, 8.512, 10.65], [9.564, 5.928, 6.143], [5.127, 0.592, 9.849], [0.152, 10.073, 6.189], [9.92, 3.293, 12.192], [6.959, 7.327, 12.653], [8.408, 1.641, 5.894], [4.251, 2.934, 7.338], [5.741, 6.997, 7.565], [2.81, 6.95, 11.17], [5.97, 5.375, 7.486], [7.142, 5.053, 6.422], [5.112, 5.83, 10.945], [5.689, 0.572, 6.156], [8.088, 7.968, 7.02], [10.138, 7.206, 8.454], [9.293, 2.032, 11.485], [1.359, 6.083, 13.28], [6.189, 4.698, 10.519], [8.391, 1.663, 7.529], [2.892, 3.183, 12.248], [6.766, 9.087, 9.005], [2.854, 0.858, 6.202], [1.548, 0.157, 5.529], [4.211, 0.313, 5.486], [1.415, 0.657, 10.007], [10.175, 7.391, 10.065], [8.098, 1.274, 16.017], [5.705, 3.15, 10.709], [9.854, 5.54, 18.58], [2.186, 4.368, 11.45], [4.683, 4.481, 7.039], [5.042, 6.951, 14.506], [4.377, 7.181, 11.483], [4.085, 3.805, 13.112], [9.209, 2.28, 9.884], [3.076, 2.492, 6.276], [6.675, 1.334, 15.258], [8.683, 7.252, 10.666], [6.43, 4.784, 8.921], [0.351, 8.798, 10.577], [9.149, 4.119, 7.934], [8.081, 6.444, 11.945], [2.651, 0.53, 7.812], [3.71, 6.669, 15.534], [9.586, 7.378, 6.92], [9.504, 0.503, 5.495], [8.792, 3.213, 5.495], [6.974, 1.133, 5.305], [3.475, 2.0, 11.333], [6.045, 9.573, 6.65], [4.591, 2.093, 10.151], [5.433, 1.809, 7.192], [8.686, 4.574, 6.44], [7.927, 1.588, 12.233], [7.53, 0.084, 12.727], [1.701, 5.914, 11.708], [1.196, 0.878, 8.446], [6.361, 2.844, 14.757], [10.424, 8.464, 6.023], [8.472, 2.978, 20.014], [5.558, 0.849, 16.362], [0.012, 3.941, 14.712], [8.4, 6.958, 17.817], [10.204, 1.315, 21.88], [3.275, 4.072, 19.632], [6.964, 8.331, 17.881], [6.993, 5.772, 18.806], [7.968, 7.928, 14.375], [10.303, 3.914, 19.621], [10.13, 9.316, 19.515], [6.658, 9.293, 19.519], [6.704, 5.094, 23.268], [1.476, 5.14, 19.928], [4.956, 9.046, 23.633], [4.849, 2.712, 20.011], [4.956, 7.678, 22.162], [1.421, 7.915, 20.052], [3.2, 3.844, 21.682], [6.704, 6.562, 21.874], [10.208, 3.844, 21.685], [10.204, 5.093, 23.271], [3.202, 1.315, 21.877], [8.44, 1.648, 17.915], [4.952, 3.797, 23.633], [1.457, 9.043, 23.634], [3.906, 3.769, 15.814], [10.203, 6.563, 21.878], [4.916, 10.273, 19.363], [1.456, 3.796, 23.645], [1.454, 0.986, 23.695], [8.454, 0.989, 23.694], [2.955, 0.456, 17.411], [8.451, 6.241, 23.692], [6.711, 3.842, 21.685], [4.955, 0.987, 23.687], [3.228, 5.615, 18.144], [4.955, 2.428, 22.161], [6.712, 9.091, 21.679], [1.452, 1.462, 18.268], [1.454, 7.678, 22.16], [1.453, 6.24, 23.692], [8.455, 7.68, 22.16], [0.001, 5.812, 14.728], [8.365, 0.068, 19.226], [5.778, 5.496, 14.513], [8.922, 9.072, 15.849], [2.427, 3.259, 17.802], [10.204, 10.34, 23.265], [3.251, 9.286, 19.504], [1.476, 2.588, 20.031], [4.937, 5.171, 19.93], [3.206, 6.564, 21.878], [6.707, 10.343, 23.264], [10.206, 9.092, 21.678], [1.536, 10.435, 19.633], [6.53, 3.855, 19.567], [8.514, 8.038, 20.018], [1.454, 2.431, 22.169], [8.456, 2.432, 22.167], [3.204, 10.339, 23.264], [8.46, 3.798, 23.644], [0.661, 0.51, 14.976], [0.006, 0.063, 17.561], [3.203, 5.092, 23.269], [6.708, 1.314, 21.874], [5.076, 7.794, 19.96], [4.956, 6.24, 23.695], [8.458, 9.046, 23.635], [1.248, 6.567, 18.535], [3.204, 9.091, 21.677], [6.909, 2.83, 17.945], [6.52, 0.355, 13.988], [10.485, 9.694, 15.971], [9.127, 6.406, 13.254], [2.78, 4.687, 16.716], [8.58, 9.505, 13.282], [1.344, 5.704, 16.447], [3.389, 1.202, 14.549], [6.137, 7.944, 15.121], [3.746, 9.264, 15.376], [2.669, 8.15, 17.834], [2.753, 8.043, 16.073], [1.863, 10.098, 12.447], [5.642, 6.415, 19.424], [5.069, 3.933, 14.519], [3.957, 0.376, 15.99], [0.247, 3.245, 13.413], [10.219, 2.61, 18.033], [8.827, 6.48, 15.889], [7.528, 5.002, 11.392], [1.674, 2.44, 13.143], [10.244, 7.976, 18.048], [1.888, 0.75, 13.757]]}, "structure_after_r2SCAN": {"cell_angstrom": [10.5, 10.5, 29.0], "elements": "O Si Si Si O O O Si O O O O O O O Si O O Si Si O O Si O O Si O O Si O Si O Si O Si O O O Si O O O O O Si Si O O O Si O O O O Si O O Si O O O O O Si O Si O Si Si Si O O O O O Hf O Hf O O Hf Hf Hf Hf Hf O O O Hf O O O O Hf O Hf O O O O O O O O O O O O O Hf O Hf Hf O Hf Hf O O O O Hf Hf O O O Hf O O Hf O Hf Hf Hf O O O Hf O O O O Hf O O O Ge O Ge O O O O O O Ge O Be Ge Ge Be O O O O O Ge", "tags": "1110101001101010110001001000111010000111111011110110101010000101001110101111211111112121212222212212122212221221222111112111222111222211221221211111111111111111111111", "positions_angstrom": [[10.102, 0.602, 11.761], [5.747, 9.599, 10.181], [0.768, 10.183, 11.168], [6.634, 8.382, 7.563], [1.073, 8.277, 15.493], [3.826, 2.789, 8.878], [6.518, 9.792, 11.55], [9.465, 2.589, 8.33], [0.504, 2.255, 7.867], [4.337, 7.412, 12.99], [0.366, 6.086, 10.702], [0.215, 10.23, 7.824], [4.66, 8.422, 10.467], [9.564, 5.928, 6.143], [5.089, 0.558, 9.807], [0.152, 10.073, 6.189], [9.751, 3.194, 12.276], [6.912, 7.245, 12.633], [8.408, 1.641, 5.894], [4.251, 2.934, 7.338], [5.741, 6.997, 7.565], [2.738, 6.84, 11.11], [5.97, 5.375, 7.486], [7.142, 5.053, 6.422], [5.067, 5.773, 10.936], [5.689, 0.572, 6.156], [8.088, 7.968, 7.02], [10.138, 7.206, 8.454], [9.214, 1.949, 11.469], [1.324, 5.95, 13.237], [6.159, 4.659, 10.505], [8.391, 1.663, 7.529], [2.8, 3.121, 12.189], [6.766, 9.087, 9.005], [2.854, 0.858, 6.202], [1.548, 0.157, 5.529], [4.211, 0.313, 5.486], [1.387, 0.63, 10.009], [10.126, 7.365, 10.059], [8.061, 1.262, 15.946], [5.682, 3.113, 10.707], [9.839, 5.526, 18.536], [2.076, 4.266, 11.352], [4.683, 4.481, 7.039], [4.997, 6.938, 14.377], [4.298, 7.133, 11.387], [3.933, 3.8, 13.091], [9.219, 2.265, 9.881], [3.076, 2.492, 6.276], [6.627, 1.346, 15.209], [8.626, 7.24, 10.645], [6.43, 4.784, 8.921], [0.318, 8.752, 10.59], [9.149, 4.119, 7.934], [8.049, 6.392, 11.912], [2.651, 0.53, 7.812], [3.669, 6.66, 15.412], [9.586, 7.378, 6.92], [9.504, 0.503, 5.495], [8.792, 3.213, 5.495], [6.974, 1.133, 5.305], [3.452, 1.943, 11.318], [6.045, 9.573, 6.65], [4.572, 2.057, 10.137], [5.433, 1.809, 7.192], [8.686, 4.574, 6.44], [7.797, 1.449, 12.066], [7.378, 0.005, 12.684], [1.629, 5.813, 11.654], [1.196, 0.878, 8.446], [6.325, 2.85, 14.675], [10.424, 8.464, 6.023], [8.455, 2.958, 19.956], [5.519, 0.892, 16.335], [-0.002, 3.862, 14.73], [8.389, 6.931, 17.756], [10.191, 1.309, 21.811], [3.261, 4.046, 19.555], [6.971, 8.316, 17.81], [6.977, 5.757, 18.762], [7.921, 7.864, 14.332], [10.285, 3.893, 19.552], [10.107, 9.301, 19.445], [6.641, 9.269, 19.447], [6.691, 5.088, 23.2], [1.468, 5.115, 19.861], [4.942, 9.04, 23.564], [4.842, 2.693, 19.94], [4.943, 7.672, 22.094], [1.418, 7.898, 19.984], [3.187, 3.838, 21.614], [6.691, 6.556, 21.805], [10.194, 3.837, 21.617], [10.191, 5.086, 23.202], [3.189, 1.308, 21.808], [8.416, 1.632, 17.839], [4.938, 3.791, 23.564], [1.444, 9.037, 23.566], [3.952, 3.768, 15.814], [10.19, 6.556, 21.809], [4.901, 10.241, 19.29], [1.443, 3.79, 23.576], [1.44, 0.979, 23.626], [8.441, 0.983, 23.625], [2.934, 0.415, 17.387], [8.437, 6.235, 23.623], [6.698, 3.835, 21.616], [4.942, 0.981, 23.618], [3.21, 5.583, 18.067], [4.942, 2.422, 22.093], [6.698, 9.085, 21.61], [1.411, 1.442, 18.193], [1.44, 7.671, 22.091], [1.44, 6.233, 23.623], [8.442, 7.674, 22.092], [-0.04, 5.729, 14.686], [8.342, 0.054, 19.162], [5.705, 5.472, 14.341], [8.911, 9.002, 15.785], [2.379, 3.232, 17.722], [10.191, 10.334, 23.197], [3.217, 9.289, 19.419], [1.452, 2.565, 19.96], [4.906, 5.159, 19.864], [3.193, 6.557, 21.809], [6.693, 10.337, 23.196], [10.193, 9.086, 21.61], [1.499, 10.425, 19.574], [6.516, 3.846, 19.499], [8.5, 8.021, 19.958], [1.44, 2.424, 22.1], [8.443, 2.426, 22.098], [3.19, 10.333, 23.195], [8.446, 3.791, 23.575], [0.632, 0.486, 14.946], [-0.03, 0.034, 17.497], [3.19, 5.086, 23.2], [6.695, 1.308, 21.806], [5.085, 7.765, 19.901], [4.943, 6.233, 23.626], [8.444, 9.04, 23.567], [1.237, 6.544, 18.473], [3.19, 9.085, 21.609], [6.909, 2.835, 17.876], [6.42, 0.351, 13.966], [10.46, 9.654, 15.913], [9.103, 6.36, 13.214], [2.75, 4.654, 16.645], [8.463, 9.465, 13.243], [1.319, 5.678, 16.382], [3.325, 1.212, 14.537], [6.091, 7.891, 15.062], [3.747, 9.269, 15.333], [2.667, 8.119, 17.765], [2.752, 8.033, 16.0], [1.839, 10.042, 12.428], [5.624, 6.391, 19.364], [5.007, 3.913, 14.43], [3.933, 0.377, 15.954], [0.164, 3.15, 13.422], [10.186, 2.59, 17.97], [8.792, 6.418, 15.848], [7.503, 4.952, 11.368], [1.588, 2.376, 13.084], [10.232, 7.959, 17.993], [1.857, 0.706, 13.721]]}, "run_times": ["melt and quench of 2 cells with the learned potential PET-MAD, 64 runs (166 atoms): 2,776 to 7,722 s each on 4 vCPUs (AMD EPYC, Intel Xeon).", "r²SCAN relaxation, 128 runs (166 atoms): 108 to 814 s each on 16 vCPUs (AMD EPYC, Intel Xeon).", "HSE06 single point, 4 runs (166 atoms): 473 to 689 s each on 16 vCPUs (AMD EPYC)."]}